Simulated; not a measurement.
{"formula": "CrMn2FeN", "space_group": "P4/mmm", "property": "Bader charges", "method": {"name": "r²SCAN, with Bader's analysis of the density", "program": "our DFT code", "known_error": "In our tests on over 100 crystals, our DFT code's and VASP's mean charges of an element differed by 0.01 e in the median, and by about 0.3 e at most, in perchlorates, where our DFT code's match a calculation with all the electrons."}, "notes": ["A Bader charge is not an oxidation state: in a salt it's usually smaller, and in an alloy it also counts how the atoms share the space.", "Our own script averages the atoms' charges, and gives any maximum of the density on a bond between two like atoms of a non-metal or metalloid to those atoms.", "Electrons between the atoms, as in an electride, count as an atom's unless the density has a maximum there.", "The remaining notes are on the crystal's structure and ground state.", "r²SCAN can give a metal moments that are too large, or that the real one lacks, and can choose the wrong order.", "r²SCAN puts the magnetic metals Cr, Fe and Co too low in energy beside many of their compounds, so this crystal's energy above the hull may be too high."], "structure": {"cell": {"a": 3.949, "c": 3.868}, "sites": [["Cr", "1a", 0, 0, 0], ["Mn", "2e", 0, 0.5, 0.5], ["Fe", "1c", 0.5, 0.5, 0], ["N", "1b", 0, 0, 0.5]], "relaxed_in": "r²SCAN", "starting_structure": "a calculated one from the Alexandria database"}, "values": {"mean_charges_e": {"Cr": 0.75, "Mn": 0.61, "Fe": -0.29, "N": -1.67}, "mean_basin_volumes_Å3": {"Cr": 11.7, "Mn": 11.8, "Fe": 15.7, "N": 9.3}}, "ground_state": {"method": "r²SCAN", "program": "our DFT code", "energy_above_hull_meV_per_atom": 136, "magnetic_order": "ferrimagnetic"}, "run_times": {"this_property": ["Our DFT code, r²SCAN single point with Bader charges (5 atoms, 1,458 k-points, spin-polarised): 43 s on 4 vCPUs (AMD EPYC)."]}}